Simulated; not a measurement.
{"formula": "Ni2Pt8Au", "space_group": "C2/m", "property": "plasma frequency and Fermi velocity", "method": {"name": "r²SCAN", "program": "The DFT code and BoltzTraP2 26.3.1", "known_error": "In our tests on 28 metals, its plasma frequencies missed the measured ones by 13% in the median and were mostly too high, most of all in the magnets Fe and FeSn, at 1.7 and 2.6 times the measured."}, "notes": ["BoltzTraP2 interpolated the bands from 7352 irreducible k-points. The sums over the Fermi surface are at 300 K, without spin–orbit coupling. The plasma frequency is Drude's, unscreened. All electrons are taken to have one mean free path λ, which isn't calculated. Correlations that make electrons heavier are left out.", "These are the figures of the magnetic order that is given, and can change much with that order.", "The remaining notes are on the crystal's structure and ground state.", "r²SCAN can give a metal moments that are too large, or that the real one lacks, and can choose the wrong order."], "values": {"plasma_frequency_eV": 3.92, "rms_fermi_velocity_1e5_m_per_s": 3.27, "resistivity_times_mean_free_path_1e-16_ohm_m2": 12.4, "lowest_plasma_frequency_eV": 3.78, "highest_plasma_frequency_eV": 4.05, "resistivity_times_mean_free_path_along_best_axis_1e-16_ohm_m2": 10.9, "resistivity_times_mean_free_path_along_worst_axis_1e-16_ohm_m2": 14.2, "spin_polarisation_of_current_percent": 13}, "structure": {"cell": {"a": 14.109, "b": 3.87, "c": 6.212, "beta": 106.05}, "sites": [["Ni", "4i", 0.2724, 0, 0.3602], ["Pt", "4i", 0.0991, 0, 0.4641], ["Pt", "4i", 0.1839, 0, 0.919], ["Pt", "4i", 0.3537, 0, 0.7924], ["Pt", "4i", 0.451, 0, 0.2769], ["Au", "2a", 0, 0, 0]], "relaxed_in": "r²SCAN", "starting_structure": "a calculated one from the Alexandria database"}, "ground_state": {"method": "r²SCAN", "program": "dft", "energy_above_hull_meV_per_atom": 36, "magnetic_order": "ferromagnetic"}, "notes_on_the_results": {"notes": ["The plasma frequency is 4.05 eV at 20° from the normal to the bc plane, 3.93 along b and 3.78 at 20° from c, with a root mean square of 3.92.", "The resistivity times λ is 10.9 × 10⁻¹⁶ Ω m² along b, 12.5 at 24° from [101] and 14.2 at 20° from [10−1], with a harmonic mean of 12.4.", "The mean plasma frequency is 2.95 eV for the majority spin and 2.58 eV for the minority spin, which add in squares. In these sums the two spins have 0.32 and 0.50 states per eV and atom, with root-mean-square velocities of 3.93 and 2.76 × 10⁵ m/s. With one relaxation time, the current's spin polarisation is 13%, in favour of the majority spin."]}, "run_times": {"this_property": ["r²SCAN single point with band energies, 34 runs (11 atoms, 588 k-points, spin-polarised): from 28 s (bands at 128 k-points) to 2.5 min (bands at 320 k-points) on 16 vCPUs, summing to 35 min.", "BoltzTraP2, band interpolation and Boltzmann transport, 4 runs (11 atoms, 19 bands): from 11 s (352 irreducible k-points) to 47 s (2,740 irreducible k-points) on 4 vCPUs (AMD EPYC), summing to 91 s.", "BoltzTraP2, band interpolation and Boltzmann transport (11 atoms, 19 bands, 7,352 irreducible k-points): 2.6 min on 32 vCPUs (AMD EPYC).", "Together these used 11 vCPU-hours."]}}